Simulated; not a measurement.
{"series": "Core levels after a step on α-cristobalite SiO₂(101) with 4.9 single silanols per nm²: first M(NtBu)₂(NMe₂)₂ binds at O–H and loses NMe₂ as HNMe₂; and in this step H₂O replaces the grafted group's NMe₂ with OH, releasing HNMe₂", "what_changes": "the central atom M", "about": "These values are gathered from the members' own records, and the series may have further members that aren't given here. A pair of members is compared in the methods that have both. The methods disagree on it if two put it in opposite orders, each by more than any stated margin, and it's otherwise too close to tell if one is within that margin. Signs are counted likewise. A percentage is null where the mean size is within the margin. Agreement between methods doesn't show that they're right.", "quantities": [{"quantity": "O 1s binding energy from the clean face's vacuum level, in eV", "methods_and_checks": ["Plane-wave PAW DFT in VASP 6.6.1, as the difference of total energies with and without a core hole, corrected on a surface for the hole's periodic images. Each functional takes the same structure, which r²SCAN+rVV10 in our DFT code relaxed, mostly from a learned potential's proposal. Each element's binding energies are tied to one measured line, so the functionals' agreement on their size shows little, and it's their changes between members that test them. The runs have a frozen core, and on our test molecules r²SCAN's 2p shifts of Al, Si, P and S were on average 6 to 7% larger than all-electron PySCF's, by up to 0.6 eV, and some metals' were off by as large a share or more. A small shift whose initial- and final-state parts nearly cancel can be off by a larger one. A member with unlike atoms of an element gives the sort that its note names. Unless the quantity names an element, that atom can be of another element from one member to the next, as the one that binds comes first. Outside metals each face has its own zero, its vacuum level, so a change of binding energy between faces includes that of their potentials, and spectra wouldn't show it as it stands. Members can differ in their site and coverage, and their own records have the known errors."], "members": [{"member": "Mo", "note": "1s of O in C8H19MoN2O, bonded to H and Mo; its sort is unchecked against measurements", "r²SCAN": 537.73, "HSE06": 537.72, "PBEsol": 537.76}, {"member": "W", "note": "1s of O in C8H19N2OW, bonded to H and W; its sort is unchecked against measurements", "r²SCAN": 537.58, "HSE06": 537.59, "PBEsol": 537.61}], "agreement": {"margin": 0.1, "all methods": {"on_each_member's_sign": {"agree": 2, "disagree": 0}, "on_each_pair's_order": {"agree": 1, "disagree": 0}}, "HSE06 against r²SCAN": {"on_each_member's_sign": {"agree": 2, "disagree": 0}, "on_each_pair's_order": {"agree": 1, "disagree": 0}, "mean_difference": 0.0, "mean_absolute_difference_as_percent_of_the_mean_size": 0.0, "mean_absolute_difference_in_changes_between_members_as_percent_of_their_mean_size": 13.3}, "PBEsol against r²SCAN": {"on_each_member's_sign": {"agree": 2, "disagree": 0}, "on_each_pair's_order": {"agree": 1, "disagree": 0}, "mean_difference": 0.03, "mean_absolute_difference_as_percent_of_the_mean_size": 0.0, "mean_absolute_difference_in_changes_between_members_as_percent_of_their_mean_size": 0.0}}}, {"quantity": "N 1s binding energy from the clean face's vacuum level, in eV", "methods_and_checks": ["Plane-wave PAW DFT in VASP 6.6.1, as the difference of total energies with and without a core hole, corrected on a surface for the hole's periodic images. Each functional takes the same structure, which r²SCAN+rVV10 in our DFT code relaxed, mostly from a learned potential's proposal. Each element's binding energies are tied to one measured line, so the functionals' agreement on their size shows little, and it's their changes between members that test them. The runs have a frozen core, and on our test molecules r²SCAN's 2p shifts of Al, Si, P and S were on average 6 to 7% larger than all-electron PySCF's, by up to 0.6 eV, and some metals' were off by as large a share or more. A small shift whose initial- and final-state parts nearly cancel can be off by a larger one. A member with unlike atoms of an element gives the sort that its note names. Unless the quantity names an element, that atom can be of another element from one member to the next, as the one that binds comes first. Outside metals each face has its own zero, its vacuum level, so a change of binding energy between faces includes that of their potentials, and spectra wouldn't show it as it stands. Members can differ in their site and coverage, and their own records have the known errors."], "members": [{"member": "Mo", "note": "1s of N in C8H19MoN2O, bonded to C and Mo; the mean of 1 at 402.93 and 1 at 403.48 in r²SCAN; its sort is unchecked against measurements", "r²SCAN": 403.2, "HSE06": 403.35, "PBEsol": 403.36}, {"member": "W", "note": "1s of N in C8H19N2OW, bonded to C and W; its sort is unchecked against measurements", "r²SCAN": 402.67, "HSE06": 402.79, "PBEsol": 402.82}], "agreement": {"margin": 0.1, "all methods": {"on_each_member's_sign": {"agree": 2, "disagree": 0}, "on_each_pair's_order": {"agree": 1, "disagree": 0}}, "HSE06 against r²SCAN": {"on_each_member's_sign": {"agree": 2, "disagree": 0}, "on_each_pair's_order": {"agree": 1, "disagree": 0}, "mean_difference": 0.135, "mean_absolute_difference_as_percent_of_the_mean_size": 0.0, "mean_absolute_difference_in_changes_between_members_as_percent_of_their_mean_size": 5.7}, "PBEsol against r²SCAN": {"on_each_member's_sign": {"agree": 2, "disagree": 0}, "on_each_pair's_order": {"agree": 1, "disagree": 0}, "mean_difference": 0.155, "mean_absolute_difference_as_percent_of_the_mean_size": 0.0, "mean_absolute_difference_in_changes_between_members_as_percent_of_their_mean_size": 1.9}}}, {"quantity": "C 1s binding energy from the clean face's vacuum level, in eV", "methods_and_checks": ["Plane-wave PAW DFT in VASP 6.6.1, as the difference of total energies with and without a core hole, corrected on a surface for the hole's periodic images. Each functional takes the same structure, which r²SCAN+rVV10 in our DFT code relaxed, mostly from a learned potential's proposal. Each element's binding energies are tied to one measured line, so the functionals' agreement on their size shows little, and it's their changes between members that test them. The runs have a frozen core, and on our test molecules r²SCAN's 2p shifts of Al, Si, P and S were on average 6 to 7% larger than all-electron PySCF's, by up to 0.6 eV, and some metals' were off by as large a share or more. A small shift whose initial- and final-state parts nearly cancel can be off by a larger one. A member with unlike atoms of an element gives the sort that its note names. Unless the quantity names an element, that atom can be of another element from one member to the next, as the one that binds comes first. Outside metals each face has its own zero, its vacuum level, so a change of binding energy between faces includes that of their potentials, and spectra wouldn't show it as it stands. Members can differ in their site and coverage, and their own records have the known errors."], "members": [{"member": "Mo", "note": "1s of C in C8H19MoN2O, bonded to N and 3 C; its sort is unchecked against measurements", "r²SCAN": 291.41, "HSE06": 291.53, "PBEsol": 291.49}, {"member": "W", "note": "1s of C in C8H19N2OW, bonded to N and 3 C; its sort is unchecked against measurements", "r²SCAN": 291.15, "HSE06": 291.25, "PBEsol": 291.23}], "agreement": {"margin": 0.1, "all methods": {"on_each_member's_sign": {"agree": 2, "disagree": 0}, "on_each_pair's_order": {"agree": 1, "disagree": 0}}, "HSE06 against r²SCAN": {"on_each_member's_sign": {"agree": 2, "disagree": 0}, "on_each_pair's_order": {"agree": 1, "disagree": 0}, "mean_difference": 0.11, "mean_absolute_difference_as_percent_of_the_mean_size": 0.0, "mean_absolute_difference_in_changes_between_members_as_percent_of_their_mean_size": 7.7}, "PBEsol against r²SCAN": {"on_each_member's_sign": {"agree": 2, "disagree": 0}, "on_each_pair's_order": {"agree": 1, "disagree": 0}, "mean_difference": 0.08, "mean_absolute_difference_as_percent_of_the_mean_size": 0.0, "mean_absolute_difference_in_changes_between_members_as_percent_of_their_mean_size": 0.0}}}, {"quantity": "shift from the substrate's own line, of a surface atom that the species has changed, in eV", "methods_and_checks": ["Plane-wave PAW DFT in VASP 6.6.1, as the difference of total energies with and without a core hole, corrected on a surface for the hole's periodic images. Each functional takes the same structure, which r²SCAN+rVV10 in our DFT code relaxed, mostly from a learned potential's proposal. Each element's binding energies are tied to one measured line, so the functionals' agreement on their size shows little, and it's their changes between members that test them. The runs have a frozen core, and on our test molecules r²SCAN's 2p shifts of Al, Si, P and S were on average 6 to 7% larger than all-electron PySCF's, by up to 0.6 eV, and some metals' were off by as large a share or more. A small shift whose initial- and final-state parts nearly cancel can be off by a larger one. A member with unlike atoms of an element gives the sort that its note names. Unless the quantity names an element, that atom can be of another element from one member to the next, as the one that binds comes first. Outside metals each face has its own zero, its vacuum level, so a change of binding energy between faces includes that of their potentials, and spectra wouldn't show it as it stands. Members can differ in their site and coverage, and their own records have the known errors."], "members": [{"member": "Mo", "note": "1s of surface O bonded to Si, and to Mo of the species; its sort is unchecked against measurements", "r²SCAN": -1.1, "HSE06": -1.09, "PBEsol": -1.02}, {"member": "W", "note": "1s of surface O bonded to Si, and to W of the species; its sort is unchecked against measurements", "r²SCAN": -0.86, "HSE06": -0.84, "PBEsol": -0.79}], "agreement": {"margin": 0.1, "all methods": {"on_each_member's_sign": {"agree": 2, "disagree": 0}, "on_each_pair's_order": {"agree": 1, "disagree": 0}}, "HSE06 against r²SCAN": {"on_each_member's_sign": {"agree": 2, "disagree": 0}, "on_each_pair's_order": {"agree": 1, "disagree": 0}, "mean_difference": 0.015, "mean_absolute_difference_as_percent_of_the_mean_size": 1.5, "mean_absolute_difference_in_changes_between_members_as_percent_of_their_mean_size": 4.2}, "PBEsol against r²SCAN": {"on_each_member's_sign": {"agree": 2, "disagree": 0}, "on_each_pair's_order": {"agree": 1, "disagree": 0}, "mean_difference": 0.075, "mean_absolute_difference_as_percent_of_the_mean_size": 7.7, "mean_absolute_difference_in_changes_between_members_as_percent_of_their_mean_size": 4.2}}}]}